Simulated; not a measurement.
{"formula": "V2Mo2O11", "space_group": "R-3m", "property": "Seebeck coefficient against doping and temperature", "of": {"carriers": "electrons"}, "method": {"name": "Boltzmann equation at a constant relaxation time, on r²SCAN's bands with spin–orbit coupling and without rVV10", "program": "The DFT code and BoltzTraP2 26.3.1", "known_error": "In our tests on 18 doped crystals with gaps under 1 eV in r²SCAN, it missed 76 measured coefficients by 24 μV/K in the median, and nine in ten by under 100. Our checks add no k-points between the lines that a note describes, so a value can occasionally be off by several times what they show, above all where many bands cross near an edge, as in a supercell."}, "notes": ["Each mass is that of one parabolic band with as many electrons and the same conductivity or Seebeck coefficient. Those are of the electrons alone, and count the undoped crystal's own among them.", "The values without an axis are for grains of all orientations side by side.", "While one sign of carrier conducts, the coefficient depends on how the relaxation time changes with energy, and not on its length. The second set of values has scattering in proportion to the density of states, which in doped crystals missed measurements by more, nearly always falling short, and sometimes had the wrong sign.", "Doping only moves the Fermi level in the static crystal's bands, which is crude at 10²¹ per cm³. Phonon drag and polarons are left out, and whether the crystal can be so doped or so heated isn't calculated."], "caution": "Some of these results are doubtful; see the notes after them.", "values": {"net_doping_per_cm3": [1e+18, 1e+19, 1e+20, 1e+21], "seebeck_coefficient_microvolt_per_K": {"300 K": [-527, -334, -164, -84], "600 K": [-670, -475, -287, -149], "900 K": [-444, -533, -361, -188]}, "seebeck_coefficient_with_scattering_by_density_of_states_microvolt_per_K": {"300 K": [-434, -242, -89, 3], "600 K": [-557, -360, -175, -51], "900 K": [-517, -437, -252, -104]}, "seebeck_coefficient_by_axis_microvolt_per_K": {"a": {"300 K": [-532, -338, -170, -94], "600 K": [-684, -489, -302, -161], "900 K": [-452, -546, -374, -198]}, "c": {"300 K": [-514, -319, -146, -23], "600 K": [-614, -417, -225, -56], "900 K": [-396, -451, -273, -86]}}, "conductivity_over_relaxation_time_1e18_per_ohm_m_s": {"300 K": [0.028, 0.28, 2.6, 19], "600 K": [0.022, 0.22, 2.1, 17], "900 K": [0.06, 0.19, 1.8, 16]}, "conductivity_over_relaxation_time_by_axis_1e18_per_ohm_m_s": {"a": {"300 K": [0.032, 0.32, 3.0, 24], "600 K": [0.027, 0.27, 2.6, 23], "900 K": [0.078, 0.25, 2.3, 21]}, "c": {"300 K": [0.022, 0.21, 1.9, 8.3], "600 K": [0.013, 0.13, 1.2, 6.0], "900 K": [0.024, 0.08, 0.71, 4.3]}}, "undoped_seebeck_coefficient_microvolt_per_K": {"600 K": -496, "900 K": -367}, "undoped_seebeck_coefficient_with_scattering_by_density_of_states_microvolt_per_K": {"600 K": -763, "900 K": -518}, "undoped_seebeck_coefficient_by_axis_microvolt_per_K": {"a": {"600 K": -469, "900 K": -372}, "c": {"600 K": -626, "900 K": -332}}, "undoped_conductivity_over_relaxation_time_1e18_per_ohm_m_s": {"600 K": 0.0013, "900 K": 0.052}, "undoped_conductivity_over_relaxation_time_by_axis_1e18_per_ohm_m_s": {"a": {"600 K": 0.0016, "900 K": 0.067}, "c": {"600 K": 0.00069, "900 K": 0.021}}, "undoped_carriers_of_each_sign_per_cm3": {"600 K": 4.6e+16, "900 K": 2.2e+18}, "fermi_level_above_the_conduction_band_bottom_eV": {"300 K": [-0.08, -0.02, 0.05, 0.19], "600 K": [-0.25, -0.13, 0.0, 0.16], "900 K": [-0.37, -0.27, -0.09, 0.12]}, "conductivity_mass_in_electron_masses": {"300 K": [0.99, 1.0, 1.1, 1.5], "600 K": [1.3, 1.3, 1.3, 1.6], "900 K": [1.6, 1.6, 1.6, 1.8]}, "seebeck_mass_in_electron_masses": {"300 K": [1.3, 1.3, 1.5, 2.9], "600 K": [2.0, 2.0, 2.1, 3.0], "900 K": [2.5, 2.5, 2.6, 2.9]}, "highest_power_factor_over_relaxation_time_1e10_W_per_m_K2_s": {"300 K": 13, "600 K": 38, "900 K": 56}, "doping_at_that_power_factor_per_cm3": {"300 K": 1e+21, "600 K": 1e+21, "900 K": 1e+21}, "seebeck_coefficient_at_that_power_factor_microvolt_per_K": {"300 K": -84, "600 K": -149, "900 K": -188}, "with_a_coefficient_of_at_least_100_microvolt_per_K": {"highest_power_factor_over_relaxation_time_1e10_W_per_m_K2_s": {"300 K": 8.7}, "doping_at_that_power_factor_per_cm3": {"300 K": 4e+20}, "seebeck_coefficient_at_that_power_factor_microvolt_per_K": {"300 K": -100}}, "gap_of_these_bands_eV": 0.94}, "structure": {"cell": {"a": 5.393, "c": 24.456}, "sites": [["V", "6c", 0, 0, 0.1304], ["Mo", "6c", 0, 0, 0.387], ["O", "6c", 0, 0, 0.317], ["O", "9d", 0.5, 0, 0.5], ["O", "18h", 0.1559, 0.8441, 0.0795]], "relaxed_in": "r²SCAN+rVV10", "starting_structure": "a calculated one from the Open Quantum Materials Database"}, "ground_state": {"method": "r²SCAN+rVV10", "program": "dft", "energy_above_hull_meV_per_atom": 117, "magnetic_order": "none"}, "notes_on_the_results": {"notes": ["The undoped crystal's own electrons and holes change the coefficient by 10 μV/K or more up to 10¹⁹ per cm³ at 900 K, and the second set's often at heavier doping and lower temperature too. Those values hang on the gap, and on giving electrons and holes the same relaxation time. r²SCAN usually makes a gap too narrow. HSE06 gives these bands a gap of 1.74 eV.", "The bands have a gap of 0.94 eV, against a gap of 0.96 eV without spin–orbit coupling.", "Within 0.3 eV of their bottom, the conduction bands have minima at Γ (one valley) and at Γ (one valley, 0.03 eV higher).", "The sums count the calculated bands' states within 1.2 eV of the band edges, with BoltzTraP2's limit on the Fermi function's argument (fd._FD_XMAX) set to 60. For the second set, our script finds the mean squared velocity at each energy in bins of 0.005 meV, on up to eight randomly shifted k-meshes.", "BoltzTraP2 interpolated the bands from 278 k-points that symmetry leaves distinct, and misses further points near the edges by about 1 meV. The crystal's lattice planes lie up to 8.2 Å apart, so each k-point near a band edge was put on a line of 16 across the zone, at right angles to those planes. As a check, the sums were repeated with lines of half as many, and with a Fourier series that is smoother from one line to the next, each time with other random shifts. That changes the given tables of Seebeck coefficients and conductivities by 1% or less, with a coefficient's size taken as at least 86 μV/K and at most 500.", "The undoped values hang on the gap, and the coefficient above all on the assumption that electrons and holes have the same relaxation time. At 600 K they hold only for a perfect crystal, since a real one's defects can outnumber so few carriers. At 300 K so few carriers cross the gap that they aren't given.", "The highest power factor is sought among the dopings of 10¹⁷ to 10²¹ per cm³ that give the coefficient the carriers' own sign, and leave the Fermi level within 0.5 eV of the gap. At 300, 600 and 900 K it is still rising at one of those limits. At 300 K its coefficient is under 100 μV/K in size, so the carriers' own conduction of heat would leave a poor thermoelectric.", "The remaining notes are on the crystal's structure and ground state.", "At its size, the gap in r²SCAN+rVV10 is typically 20 to 40% too narrow, by our tests, and can be under half the real one."]}, "run_times": {"this_property": ["r²SCAN single point, 2 runs (15 atoms): 6 s (49 k-points) and 24 s (196 k-points) on 4 vCPUs.", "r²SCAN single point with band energies (15 atoms, 108 k-points, bands at 90 k-points): 7 s on 16 vCPUs (AMD EPYC).", "r²SCAN single point with band energies (15 atoms, 108 k-points, bands at 26 k-points): 6 s on 4 vCPUs (AMD EPYC 9R45).", "r²SCAN+SOC single point with band energies, 3 runs (15 atoms, 108 k-points): from 10 s (bands at 8 k-points) to 30 s (bands at 122 k-points) on 16 vCPUs (AMD EPYC), summing to 54 s.", "r²SCAN+SOC single point with band energies (15 atoms, 108 k-points, bands at 158 k-points): 40 s on 16 vCPUs (Intel Xeon).", "BoltzTraP2, band interpolation and Boltzmann transport, 3 runs (15 atoms, 13 bands): from 12 s to 16 s (both of those: 278 irreducible k-points) on 4 vCPUs (AMD EPYC), summing to 42 s.", "BoltzTraP2, band interpolation and search for valleys (15 atoms, 13 bands, 126 irreducible k-points): 3 s on 4 vCPUs (AMD EPYC).", "Together these used 32 vCPU-minutes."]}}